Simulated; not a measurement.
{"subject": "A step of wet etching: the Si–O bond of Si(OH)₂F–OSiH₃, attacked in water by HCl, with 3 further water molecules", "context": "The cluster is a free molecule that stands for one site of SiO₂, with no lattice to hold it. The etchant is met in hydrochloric acid and the SC-2 clean. Clusters and etchants are crossed systematically, so this needn't be a workable etch, and one step's rate isn't a film's etch rate.", "cluster_smiles": "O[Si:1](O)(F)[O:2][SiH3]", "etchant_smiles": "[ClH:3]", "numbered_atoms": "1 is the centre, 2 leaves it, and 3 or an atom like it attacks. Protons on N, O, S and halogens are free to move, so the names are of the starting forms.", "total_charge": 0, "method": {"search": "A learned potential (OrbMol-v2), with a correction for the solvent that we fitted to DFT, searched at random for the complexes, intermediates and saddles, with protons passing directly or by way of the other molecules. It kept only paths on which the named etchant breaks the named bond, though a water may bind the centre too, and which leave the cluster's other bonds whole. So an attack by another of the molecules, on another bond or on a capping group may be faster. Most of that search ran on a quicker network that we taught to copy the potential, which then refined the lowest. All structures are closed shells, so no path by way of radicals, or of the solid's own electrons and holes, was searched.", "structures_and_vibrations": "B3LYP-D4 in PySCF, in a C-PCM continuum of water with SMD's radii (but at least 2 Å for metals), then converged the lowest candidates, followed each saddle downhill to both its ends by relaxations in short steps, and gave the vibrations, by differences of its forces. Its basis is def2-SVP on H to F, and def2-TZVP on heavier atoms without the main groups' f functions, with diffuse functions on N, chalcogens and halogens. Every structure, vibration and energy here is from DFT or beyond. ", "energies": "Final energies are single points by PySCF, in the def2-TZVPD basis with density fitting, in SMD's continuum of water at 25 °C, with SMD18's radii for Br and I and at least 2 Å for each metal. Elements past Kr have def2's scalar-relativistic core potentials, and there is no other relativity, no spin–orbit coupling and no counterpoise correction. The second continuum is C-PCM, with 1.2 times the van der Waals radii (1.32 Å for H, and at least 2.4 Å for metals) and no surface tensions. The values in a vacuum are on the same structures. There most ions with two or more negative charges don't bind their last electrons, which only the basis holds in. CCSD(T) is a composite estimate of its basis limit in a vacuum, with ωB97M-V's solvation energy added: Hartree–Fock in quadruple zeta, MP2's correlation extrapolated from triple and quadruple zeta (both by PySCF), and Psi4's DLPNO-CCSD(T) less its local MP2 in triple zeta, with its normal cut-offs, but for a tight one on pairs and looser ones on triples. The bases are jun-cc-pV(n+d)Z for H, B to F and Al to Cl, cc-pwCVnZ for the d block, and aug-cc-pwCVnZ less its highest diffuse shell for the heavier p block, with core potentials from Cu on. The d block's outer cores and the heavier p block's d shells are correlated, and other cores are frozen. On 14 small reactions of ours, the local approximation was 0.014 eV (0.6% of their mean size) from canonical CCSD(T) on average, and at most 0.04 eV (3%), and bound every complex a little too weakly.", "charges_and_bond_orders": "Charges, Wiberg's bond orders (both in intrinsic atomic orbitals) and frontier levels are ωB97M-V's in SMD. Atoms are numbered by their lines in that point's own structure, and angles are in degrees.", "free_energies": "A free energy adds to each method's energy the zero-point and thermal terms of a rigid rotor and harmonic oscillator, with Grimme's free-rotor entropy for soft modes, at 1 mol/L. Each state is the lowest arrangement that was found for it, with no symmetry number or entropy of conformers, so values are for one bond. Changes of conformer and of hydrogen bonds, the moves of protons away from an intermediate's centre or within the reactants' and products' complexes, and a metal's uptake of water are all taken to be fast.", "barriers_and_rates": "The barrier is the largest rise in free energy along the path, from the separate reactants, their complex, or any intermediate that is reached before that rise's top. B3LYP-D4, with estimated thermal terms, judges which minima off the path are so reached. But where such a minimum seemed deep enough to raise the barrier, and its way in lay within about 30 kJ/mol of that top, ωB97M-V at 25 °C settles it for all methods. Every method's barrier is along the path that is lowest by ωB97M-V, which needn't be its own lowest. Rates are Eyring's, with no tunnelling or recrossing. The continuum is that of pure water at 25 °C at every temperature, which is a rough stand-in for a hot or concentrated bath, and its own entropy is counted in the energy. Bringing molecules together costs a gas's entropy here, so a barrier from the separate reactants probably grows too fast with temperature, by roughly 15 kJ/mol in 100 K, and these rates give no reliable activation energy."}, "known_errors": "These calculations missed their check against measurements, in every method. On 31 measured rates of molecules in water, ωB97M-V's barriers are 13 kJ/mol (17%) off on average, which is over a hundredfold in rate. It orders 49 of 53 clearly different pairs of molecules' rates rightly, but its differences are about as far off as the measured ones are large. Against 19 etch rates of Si, Ge and their compounds, each taken as one site's barrier, it's 27 kJ/mol (30%) off, and orders only 16 of 21 clear pairs rightly, so it doesn't predict selectivities. Its 22 activation energies are 30 kJ/mol (51%) too low on average. No molecule tested an oxidation, fluoride's attack on Si, or any bond of Si or Ge but Si–O, and nothing tested HfO₂, ZrO₂, a low-k film or any III–V compound but AlN. For Si–O bonds, ωB97M-V's barriers are 13 kJ/mol (19%) too high on average for four methylsiloxanes with H₃O⁺ and OH⁻, but 30 (30%) too low against six etch rates of silica. In our own tests, three new searches in place of the one, with an earlier and less thorough way of following them up, moved 102 barriers by 4 kJ/mol (6%) on average, 13 of them by over 10, and by at most 26. Converging and vibrating the structures again in a triple-zeta basis on every atom moved 21 smaller cases' barriers by 1.2 kJ/mol (1.4%) on average, and by at most 4. The forces leave out the grid's response. Adding it, on a finer grid, moved 34 structures' free energies by 0.3 kJ/mol on average (0.4% of a typical barrier), and by at most 3.", "separate_reactants": {"about": "The zero of every level is the cluster alone at 1 mol/L, and the etchant together with its waters at 1 mol/L, each in the continuum. That leaves out the coming together of Cl⁻ and H₃O⁺ from a dilute bath, whose free energy is +22 kJ/mol by ωB97M-V at 1 mol/L, from three waters round each.", "cluster": {"centre": "Si2", "centre's_charge": 2.03, "centre's_neighbours": [{"atoms": "Si2–O5", "group": "O(Si), which leaves", "length_ang": 1.601, "bond_order": 0.75, "charge": -1.02, "hydrogen_bonds_accepted": 0}, {"atoms": "Si2–O1", "group": "OH", "length_ang": 1.622, "bond_order": 0.77, "charge": -0.91, "hydrogen_bonds_accepted": 0, "angle_from_the_leaving_atom": 113}, {"atoms": "Si2–O3", "group": "OH", "length_ang": 1.62, "bond_order": 0.77, "charge": -0.91, "hydrogen_bonds_accepted": 0, "angle_from_the_leaving_atom": 109}, {"atoms": "Si2–F4", "group": "F", "length_ang": 1.611, "bond_order": 0.62, "charge": -0.59, "hydrogen_bonds_accepted": 0, "angle_from_the_leaving_atom": 107}], "highest_filled_eV": -11.373, "lowest_empty_eV": 0.613, "imaginary_modes_counted_as_real_per_cm": ["38i"]}, "etchant_with_its_waters": {"molecules": "Cl⁻ + H₃O⁺ + 2 H₂O", "highest_filled_eV": -9.665}}, "mechanism": "direct: no adduct of the new group was found to lie on the path", "lowest_path_found": [{"point": "the reactants' complex", "molecules": "Si₂H₅O₃F + Cl⁻ + H₃O⁺ + 2 H₂O", "free_energy_at_25_C_kJ_per_mol": {"ωB97M-V": 14.2, "PBE0-D3(BJ)": 7.5, "r²SCAN-D4": 8.3, "LC-ωPBE-D3(BJ)": 12.5, "CCSD(T)": 15.6, "ωB97M-V in C-PCM": 20.2}, "energy_without_thermal_terms_by_ωB97M-V_kJ_per_mol": -41.9, "centre": "Si2", "centre's_charge": 2.0, "centre's_neighbours": [{"atoms": "Si2–O5", "group": "O(Si), which leaves", "length_ang": 1.608, "bond_order": 0.74, "charge": -1.02, "hydrogen_bonds_accepted": 0}, {"atoms": "Si2–O1", "group": "OH", "length_ang": 1.618, "bond_order": 0.79, "charge": -0.93, "hydrogen_bonds_accepted": 0, "angle_from_the_leaving_atom": 114}, {"atoms": "Si2–O3", "group": "OH", "length_ang": 1.625, "bond_order": 0.76, "charge": -0.91, "hydrogen_bonds_accepted": 1, "angle_from_the_leaving_atom": 108}, {"atoms": "Si2–F4", "group": "F", "length_ang": 1.608, "bond_order": 0.62, "charge": -0.59, "hydrogen_bonds_accepted": 0, "angle_from_the_leaving_atom": 105}]}, {"point": "saddle 1", "what": "Between the two ends of its descents, Si2–Cl7 forms, Si2–O5 breaks, H20 moves from O10 to O5 and H21 moves from O9 to O10.", "unstable_mode_per_cm": "154i", "that_mode_mostly_changes": ["Si2–O5"], "free_energy_at_25_C_kJ_per_mol": {"ωB97M-V": 84.8, "PBE0-D3(BJ)": 91.3, "r²SCAN-D4": 92.6, "LC-ωPBE-D3(BJ)": 87.1, "CCSD(T)": 86.4, "ωB97M-V in C-PCM": 83.1}, "energy_without_thermal_terms_by_ωB97M-V_kJ_per_mol": 32.5, "centre": "Si2", "centre's_charge": 1.81, "centre's_neighbours": [{"atoms": "Si2–O5", "group": "OH(Si), which leaves", "length_ang": 2.321, "bond_order": 0.19, "charge": -0.88, "hydrogen_bonds_accepted": 0}, {"atoms": "Si2–O1", "group": "OH", "length_ang": 1.635, "bond_order": 0.75, "charge": -0.88, "hydrogen_bonds_accepted": 1, "angle_from_the_leaving_atom": 81}, {"atoms": "Si2–O3", "group": "OH", "length_ang": 1.627, "bond_order": 0.76, "charge": -0.89, "hydrogen_bonds_accepted": 0, "angle_from_the_leaving_atom": 79}, {"atoms": "Si2–F4", "group": "F", "length_ang": 1.606, "bond_order": 0.62, "charge": -0.57, "hydrogen_bonds_accepted": 0, "angle_from_the_leaving_atom": 80}, {"atoms": "Si2–Cl7", "group": "Cl", "length_ang": 2.112, "bond_order": 0.79, "charge": -0.41, "hydrogen_bonds_accepted": 0, "angle_from_the_leaving_atom": 178}]}, {"point": "the products' complex", "molecules": "SiH₂O₂ClF + SiH₄O + 3 H₂O", "free_energy_at_25_C_kJ_per_mol": {"ωB97M-V": 58.6, "PBE0-D3(BJ)": 55.9, "r²SCAN-D4": 60.0, "LC-ωPBE-D3(BJ)": 57.8, "CCSD(T)": 56.5, "ωB97M-V in C-PCM": 58.6}, "energy_without_thermal_terms_by_ωB97M-V_kJ_per_mol": 2.7, "centre": "Si2", "centre's_charge": 1.84, "centre's_neighbours": [{"atoms": "Si2–O5", "group": "OH(Si), which leaves", "length_ang": 3.936, "bond_order": 0, "charge": -0.9, "hydrogen_bonds_accepted": 1}, {"atoms": "Si2–O1", "group": "OH", "length_ang": 1.606, "bond_order": 0.81, "charge": -0.93, "hydrogen_bonds_accepted": 0}, {"atoms": "Si2–O3", "group": "OH", "length_ang": 1.606, "bond_order": 0.81, "charge": -0.93, "hydrogen_bonds_accepted": 0}, {"atoms": "Si2–F4", "group": "F", "length_ang": 1.603, "bond_order": 0.62, "charge": -0.58, "hydrogen_bonds_accepted": 0}, {"atoms": "Si2–Cl7", "group": "Cl", "length_ang": 2.067, "bond_order": 0.84, "charge": -0.37, "hydrogen_bonds_accepted": 0}]}], "barrier": {"at_25_C_kJ_per_mol": {"ωB97M-V": 84.8, "PBE0-D3(BJ)": 91.3, "r²SCAN-D4": 92.6, "LC-ωPBE-D3(BJ)": 87.1, "CCSD(T)": 86.4, "ωB97M-V in C-PCM": 83.1}, "range_over_the_methods_kJ_per_mol": 9.5, "that_range_as_percent_of_ωB97M-V's_barrier": 11, "by_ωB97M-V_it_runs": "from the separate reactants to saddle 1", "its_parts_by_ωB97M-V_kJ_per_mol": {"energy_in_a_vacuum": -51.2, "the_continuum": 83.8, "zero_point_energy": 4.6, "thermal_enthalpy": 3.9, "minus_T_times_entropy": 43.8}, "the_same_rise_by_the_structures'_B3LYP-D4_kJ_per_mol": 97.4}, "rates": [{"celsius": 25, "barrier_by_ωB97M-V_kJ_per_mol": 84.8, "log10_of_the_rate_per_second_with_1_mol_per_L_of_etchant_with_its_parts_together": {"ωB97M-V": -2.1, "PBE0-D3(BJ)": -3.2, "r²SCAN-D4": -3.4, "LC-ωPBE-D3(BJ)": -2.5, "CCSD(T)": -2.3, "ωB97M-V in C-PCM": -1.8}}, {"celsius": 80, "barrier_by_ωB97M-V_kJ_per_mol": 93.4, "log10_of_the_rate_per_second_with_1_mol_per_L_of_etchant_with_its_parts_together": {"ωB97M-V": -0.9, "PBE0-D3(BJ)": -1.9, "r²SCAN-D4": -2.1, "LC-ωPBE-D3(BJ)": -1.3, "CCSD(T)": -1.2, "ωB97M-V in C-PCM": -0.7}}], "another_path": {"mechanism": "associative: the centre takes a new group, and the bond breaks afterwards", "points": ["the reactants' complex", {"point": "saddle 2", "what": "Between the two ends of its descents, Si2–Cl7 forms, H16 moves from O10 to O5 and H22 moves from O8 to O10.", "unstable_mode_per_cm": "296i", "that_mode_mostly_changes": ["O10–H16", "O5–H16"], "free_energy_at_25_C_kJ_per_mol": {"ωB97M-V": 71.9, "PBE0-D3(BJ)": 74.4, "r²SCAN-D4": 72.9, "LC-ωPBE-D3(BJ)": 72.1, "CCSD(T)": 75.1, "ωB97M-V in C-PCM": 71.5}, "energy_without_thermal_terms_by_ωB97M-V_kJ_per_mol": 20.9, "note": "By ωB97M-V, with the thermal terms, it lies under a neighbouring minimum, and so is no barrier from that side.", "centre": "Si2", "centre's_charge": 1.83, "centre's_neighbours": [{"atoms": "Si2–O5", "group": "OH(Si), which leaves", "length_ang": 1.808, "bond_order": 0.46, "charge": -0.88, "hydrogen_bonds_accepted": 0}, {"atoms": "Si2–O1", "group": "OH", "length_ang": 1.629, "bond_order": 0.77, "charge": -0.91, "hydrogen_bonds_accepted": 0, "angle_from_the_leaving_atom": 89}, {"atoms": "Si2–O3", "group": "OH", "length_ang": 1.659, "bond_order": 0.71, "charge": -0.88, "hydrogen_bonds_accepted": 1, "angle_from_the_leaving_atom": 91}, {"atoms": "Si2–F4", "group": "F", "length_ang": 1.624, "bond_order": 0.6, "charge": -0.59, "hydrogen_bonds_accepted": 0, "angle_from_the_leaving_atom": 90}, {"atoms": "Si2–Cl7", "group": "Cl", "length_ang": 2.344, "bond_order": 0.55, "charge": -0.57, "hydrogen_bonds_accepted": 0, "angle_from_the_leaving_atom": 178}], "other_changing_bonds": [{"atoms": "O5–H16", "length_ang": 1.142, "bond_order": 0.48}, {"atoms": "O8–H22", "length_ang": 1.643, "bond_order": 0.14}, {"atoms": "O10–H16", "length_ang": 1.285, "bond_order": 0.35}]}, {"point": "intermediate 1", "what": "an adduct", "molecules": "Si₂H₆O₃ClF + 3 H₂O", "free_energy_at_25_C_kJ_per_mol": {"ωB97M-V": 73.8, "PBE0-D3(BJ)": 78.1, "r²SCAN-D4": 77.4, "LC-ωPBE-D3(BJ)": 74.5, "CCSD(T)": 75.8, "ωB97M-V in C-PCM": 72.0}, "energy_without_thermal_terms_by_ωB97M-V_kJ_per_mol": 19.1, "centre": "Si2", "centre's_charge": 1.82, "centre's_neighbours": [{"atoms": "Si2–O5", "group": "OH(Si), which leaves", "length_ang": 1.845, "bond_order": 0.42, "charge": -0.85, "hydrogen_bonds_accepted": 0}, {"atoms": "Si2–O1", "group": "OH", "length_ang": 1.638, "bond_order": 0.75, "charge": -0.9, "hydrogen_bonds_accepted": 1, "angle_from_the_leaving_atom": 91}, {"atoms": "Si2–O3", "group": "OH", "length_ang": 1.648, "bond_order": 0.73, "charge": -0.89, "hydrogen_bonds_accepted": 0, "angle_from_the_leaving_atom": 86}, {"atoms": "Si2–F4", "group": "F", "length_ang": 1.624, "bond_order": 0.6, "charge": -0.59, "hydrogen_bonds_accepted": 0, "angle_from_the_leaving_atom": 89}, {"atoms": "Si2–Cl7", "group": "Cl", "length_ang": 2.291, "bond_order": 0.6, "charge": -0.54, "hydrogen_bonds_accepted": 0, "angle_from_the_leaving_atom": 175}], "imaginary_modes_counted_as_real_per_cm": ["16i"]}, {"point": "saddle 3", "what": "Between the two ends of its descents, Si2–O5 breaks.", "unstable_mode_per_cm": "171i", "that_mode_mostly_changes": ["Si2–O5"], "free_energy_at_25_C_kJ_per_mol": {"ωB97M-V": 87.9, "PBE0-D3(BJ)": 95.1, "r²SCAN-D4": 94.6, "LC-ωPBE-D3(BJ)": 92.2, "CCSD(T)": 89.7, "ωB97M-V in C-PCM": 88.3}, "energy_without_thermal_terms_by_ωB97M-V_kJ_per_mol": 25.8, "centre": "Si2", "centre's_charge": 1.8, "centre's_neighbours": [{"atoms": "Si2–O5", "group": "OH(Si), which leaves", "length_ang": 2.261, "bond_order": 0.21, "charge": -0.86, "hydrogen_bonds_accepted": 0}, {"atoms": "Si2–O1", "group": "OH", "length_ang": 1.608, "bond_order": 0.83, "charge": -0.92, "hydrogen_bonds_accepted": 0, "angle_from_the_leaving_atom": 86}, {"atoms": "Si2–O3", "group": "OH", "length_ang": 1.644, "bond_order": 0.73, "charge": -0.88, "hydrogen_bonds_accepted": 1, "angle_from_the_leaving_atom": 81}, {"atoms": "Si2–F4", "group": "F", "length_ang": 1.616, "bond_order": 0.6, "charge": -0.57, "hydrogen_bonds_accepted": 0, "angle_from_the_leaving_atom": 78}, {"atoms": "Si2–Cl7", "group": "Cl", "length_ang": 2.139, "bond_order": 0.76, "charge": -0.44, "hydrogen_bonds_accepted": 0, "angle_from_the_leaving_atom": 174}]}, "the products' complex"], "barrier_at_25_C_kJ_per_mol": {"ωB97M-V": 87.9, "PBE0-D3(BJ)": 95.1, "r²SCAN-D4": 94.6, "LC-ωPBE-D3(BJ)": 92.2, "CCSD(T)": 89.7, "ωB97M-V in C-PCM": 88.3}}, "a_third_path": {"mechanism": "associative: the centre takes a new group, and the bond breaks afterwards", "points": ["the reactants' complex", {"point": "saddle 4", "what": "Between the two ends of its descents, Si2–Cl7 forms.", "unstable_mode_per_cm": "87i", "that_mode_mostly_changes": ["Si2–Cl7"], "free_energy_at_25_C_kJ_per_mol": {"ωB97M-V": 59.1, "PBE0-D3(BJ)": 63.2, "r²SCAN-D4": 63.9, "LC-ωPBE-D3(BJ)": 63.0, "CCSD(T)": 64.5, "ωB97M-V in C-PCM": 66.1}, "energy_without_thermal_terms_by_ωB97M-V_kJ_per_mol": -1.2, "centre": "Si2", "centre's_charge": 1.89, "centre's_neighbours": [{"atoms": "Si2–O5", "group": "O(Si), which leaves", "length_ang": 1.624, "bond_order": 0.72, "charge": -1.02, "hydrogen_bonds_accepted": 0}, {"atoms": "Si2–O1", "group": "OH", "length_ang": 1.64, "bond_order": 0.76, "charge": -0.9, "hydrogen_bonds_accepted": 0, "angle_from_the_leaving_atom": 119}, {"atoms": "Si2–O3", "group": "OH", "length_ang": 1.655, "bond_order": 0.72, "charge": -0.88, "hydrogen_bonds_accepted": 1, "angle_from_the_leaving_atom": 117}, {"atoms": "Si2–F4", "group": "F", "length_ang": 1.682, "bond_order": 0.51, "charge": -0.59, "hydrogen_bonds_accepted": 1, "angle_from_the_leaving_atom": 96}, {"atoms": "Si2–Cl7", "group": "Cl", "length_ang": 2.62, "bond_order": 0.33, "charge": -0.69, "hydrogen_bonds_accepted": 0, "angle_from_the_leaving_atom": 87}], "other_imaginary_modes_counted_as_real_per_cm": ["22i"]}, {"point": "intermediate 2", "what": "an adduct", "molecules": "Si₂H₅O₃ClF⁻ + H₃O⁺ + 2 H₂O", "free_energy_at_25_C_kJ_per_mol": {"ωB97M-V": 58.7, "PBE0-D3(BJ)": 61.7, "r²SCAN-D4": 62.5, "LC-ωPBE-D3(BJ)": 60.5, "CCSD(T)": 63.3, "ωB97M-V in C-PCM": 67.2}, "energy_without_thermal_terms_by_ωB97M-V_kJ_per_mol": -3.0, "centre": "Si2", "centre's_charge": 1.85, "centre's_neighbours": [{"atoms": "Si2–O5", "group": "O(Si), which leaves", "length_ang": 1.636, "bond_order": 0.7, "charge": -1.02, "hydrogen_bonds_accepted": 0}, {"atoms": "Si2–O1", "group": "OH", "length_ang": 1.65, "bond_order": 0.75, "charge": -0.91, "hydrogen_bonds_accepted": 0, "angle_from_the_leaving_atom": 120}, {"atoms": "Si2–O3", "group": "OH", "length_ang": 1.666, "bond_order": 0.7, "charge": -0.88, "hydrogen_bonds_accepted": 1, "angle_from_the_leaving_atom": 118}, {"atoms": "Si2–F4", "group": "F", "length_ang": 1.711, "bond_order": 0.48, "charge": -0.6, "hydrogen_bonds_accepted": 1, "angle_from_the_leaving_atom": 93}, {"atoms": "Si2–Cl7", "group": "Cl", "length_ang": 2.437, "bond_order": 0.45, "charge": -0.62, "hydrogen_bonds_accepted": 0, "angle_from_the_leaving_atom": 90}]}, {"point": "saddle 5", "what": "Between the two ends of its descents, Si2–O5 breaks and H17 moves from O8 to O5.", "unstable_mode_per_cm": "595i", "that_mode_mostly_changes": ["O5–H17", "O8–H17"], "free_energy_at_25_C_kJ_per_mol": {"ωB97M-V": 91.8, "PBE0-D3(BJ)": 91.8, "r²SCAN-D4": 92.0, "LC-ωPBE-D3(BJ)": 86.9, "CCSD(T)": 95.9, "ωB97M-V in C-PCM": 101.3}, "energy_without_thermal_terms_by_ωB97M-V_kJ_per_mol": 35.7, "centre": "Si2", "centre's_charge": 1.78, "centre's_neighbours": [{"atoms": "Si2–O5", "group": "OH(Si), which leaves", "length_ang": 1.892, "bond_order": 0.42, "charge": -0.92, "hydrogen_bonds_accepted": 0}, {"atoms": "Si2–O1", "group": "OH", "length_ang": 1.649, "bond_order": 0.75, "charge": -0.92, "hydrogen_bonds_accepted": 0, "angle_from_the_leaving_atom": 90}, {"atoms": "Si2–O3", "group": "OH", "length_ang": 1.662, "bond_order": 0.72, "charge": -0.91, "hydrogen_bonds_accepted": 0, "angle_from_the_leaving_atom": 89}, {"atoms": "Si2–F4", "group": "F", "length_ang": 1.679, "bond_order": 0.52, "charge": -0.64, "hydrogen_bonds_accepted": 0, "angle_from_the_leaving_atom": 178}, {"atoms": "Si2–Cl7", "group": "Cl", "length_ang": 2.141, "bond_order": 0.73, "charge": -0.41, "hydrogen_bonds_accepted": 0, "angle_from_the_leaving_atom": 89}], "other_changing_bonds": [{"atoms": "O5–H17", "length_ang": 1.201, "bond_order": 0.42}, {"atoms": "O8–H17", "length_ang": 1.219, "bond_order": 0.41}]}, "the products' complex"], "barrier_at_25_C_kJ_per_mol": {"ωB97M-V": 91.8, "PBE0-D3(BJ)": 91.8, "r²SCAN-D4": 92.0, "LC-ωPBE-D3(BJ)": 86.9, "CCSD(T)": 95.9, "ωB97M-V in C-PCM": 101.3}}, "net_reaction": {"about": "That bond's reaction with the neutral reagent, between separate molecules in the continuum with no explicit water, each at 1 mol/L but for water, which is pure. Against eight measured equilibria, ωB97M-V's net reactions are 28 kJ/mol (109%) too favourable for the four in which HF replaces a borate's OH, and 6 (47%) off on average for the rest.", "smiles": "Cl + O[Si](O)(F)O[SiH3] >> O[SiH3] + O[Si](O)(F)Cl", "free_energy_at_25_C_kJ_per_mol": {"ωB97M-V": 20.2, "PBE0-D3(BJ)": 15.8, "r²SCAN-D4": 18.5, "LC-ωPBE-D3(BJ)": 20.5, "CCSD(T)": 23.3, "ωB97M-V in C-PCM": 27.0}, "energy_without_thermal_terms_by_ωB97M-V_kJ_per_mol": 20.5}, "starts_in_the_search": 8966, "series": ["Si–OSiH₃, with OH or F on the centre, in which what changes is the number of F groups on the centre", "Si(OH)₂F–OSiH₃ with each etchant"], "structures_ang": {"the separate cluster": ["O -0.941 -0.602 2.108", "Si -0.196 0.343 1.020", "O 1.367 0.497 1.417", "F -0.907 1.789 1.046", "O -0.298 -0.211 -0.478", "Si 0.208 -0.415 -2.037", "H -1.900 -0.738 2.070", "H 1.624 0.772 2.311", "H -0.472 0.583 -2.893", "H -0.159 -1.785 -2.459", "H 1.676 -0.231 -2.105"], "the reactants' complex": ["O 0.748 -0.029 -2.189", "Si -0.782 0.049 -1.669", "O -1.149 -1.077 -0.557", "F -1.685 -0.177 -2.980", "O -1.215 1.487 -1.094", "Si -0.993 2.883 -0.249", "Cl 2.827 -1.130 -0.198", "O 0.407 -3.169 -0.288", "O -0.932 -0.215 1.992", "O 1.436 0.392 1.965", "H 1.460 -0.340 -1.573", "H 1.505 1.341 1.750", "H -1.064 4.023 -1.191", "H 0.333 2.859 0.416", "H -2.064 2.995 0.766", "H 1.266 -2.689 -0.246", "H 0.480 -3.749 -1.063", "H -0.615 -1.932 -0.518", "H -1.101 -0.932 2.626", "H 0.361 0.110 1.986", "H -1.129 -0.584 1.091", "H 1.906 -0.116 1.223"], "saddle 1": ["O -0.143 -1.110 -1.269", "Si -0.218 0.494 -1.581", "O 1.014 1.264 -2.315", "F -0.997 1.370 -0.484", "O 1.366 0.517 0.116", "Si 2.902 1.154 0.017", "Cl -1.711 0.446 -3.073", "O -2.400 -2.310 -0.072", "O -2.353 -0.572 2.051", "O 0.235 0.143 2.422", "H 0.560 -1.371 -0.650", "H 0.915 1.496 -3.251", "H 3.560 0.942 1.330", "H 3.652 0.442 -1.040", "H 2.863 2.605 -0.278", "H 0.646 -0.575 2.927", "H -1.652 -1.960 -0.599", "H -2.435 -1.179 1.274", "H -2.872 0.212 1.814", "H 0.950 0.369 1.029", "H -0.711 -0.134 2.288", "H -3.172 -2.243 -0.655"], "the products' complex": ["O 2.233 1.061 0.079", "Si 2.440 -0.476 -0.338", "O 1.722 -1.587 0.572", "F 4.014 -0.763 -0.238", "O -1.456 -0.164 -0.806", "Si -1.777 -1.062 -2.160", "Cl 1.972 -0.758 -2.331", "O -0.662 -1.072 1.578", "O -0.567 1.422 2.572", "O -0.177 2.095 -0.100", "H 1.338 1.506 -0.017", "H 0.821 -1.426 0.980", "H -1.032 -2.343 -2.132", "H -3.230 -1.357 -2.255", "H -1.371 -0.249 -3.328", "H -0.716 1.368 -0.504", "H -1.270 -0.610 0.063", "H -1.117 -1.719 2.139", "H 0.236 1.617 3.078", "H -0.640 -0.210 2.078", "H -0.421 1.832 1.690", "H -0.342 2.895 -0.621"], "saddle 2": ["O 1.694 0.715 -0.317", "Si 0.618 -0.508 -0.279", "O -0.087 -1.094 1.104", "F 0.157 -1.228 -1.659", "O -0.707 0.707 -0.464", "Si -0.538 2.389 -0.385", "Cl 2.304 -2.125 -0.089", "O -2.806 -1.659 1.361", "O 4.360 0.465 -0.025", "O -2.962 -0.134 -0.768", "H 2.669 0.576 -0.195", "H 0.399 -1.829 1.508", "H -1.930 2.885 -0.469", "H 0.242 2.892 -1.532", "H 0.063 2.783 0.903", "H -1.762 0.307 -0.641", "H -1.828 -1.537 1.362", "H -2.944 -2.612 1.248", "H 4.470 -0.481 0.171", "H 4.687 0.920 0.768", "H -3.043 -0.644 -1.591", "H -3.055 -0.789 -0.010"], "intermediate 1": ["O -0.383 -0.483 0.870", "Si -1.185 0.524 -0.143", "O -1.309 2.152 0.085", "F -1.753 -0.147 -1.508", "O 0.384 0.900 -1.038", "Si 1.224 2.375 -1.088", "Cl -3.217 0.170 0.852", "O 1.555 -2.323 0.168", "O -1.511 -1.854 2.887", "O 1.500 -1.009 -2.153", "H -0.872 -0.943 1.603", "H -2.074 2.464 0.590", "H 2.479 2.039 -1.795", "H 1.510 2.831 0.286", "H 0.457 3.375 -1.853", "H -2.408 -1.516 3.042", "H 0.908 -1.664 0.512", "H 2.369 -2.170 0.672", "H -1.043 -1.705 3.724", "H 0.841 0.076 -1.554", "H 0.919 -1.465 -2.783", "H 1.610 -1.629 -1.377"], "saddle 3": ["O 1.608 -1.196 -0.299", "Si 1.529 -0.526 1.161", "O 1.366 1.100 1.345", "F 0.916 -1.426 2.355", "O -0.694 -0.341 0.789", "Si -1.818 -1.482 1.274", "Cl 3.577 -0.751 1.735", "O 0.662 2.855 -0.764", "O -1.309 1.122 -1.326", "O -0.304 -1.308 -2.141", "H 0.844 -1.233 -0.943", "H 2.139 1.554 1.719", "H -2.056 -1.350 2.728", "H -1.322 -2.842 0.965", "H -3.068 -1.215 0.524", "H -2.185 1.534 -1.370", "H 0.977 2.278 -0.035", "H 1.391 2.874 -1.403", "H -0.646 1.858 -1.245", "H -0.965 0.258 0.032", "H -0.732 -0.426 -2.073", "H 0.092 -1.337 -3.026"], "saddle 4": ["O 0.182 -1.076 3.263", "Si -0.256 -0.579 1.762", "O -1.756 0.060 1.478", "F 0.496 0.924 1.818", "O 0.576 -1.139 0.484", "Si 0.547 -2.215 -0.763", "Cl -1.589 -2.834 1.695", "O -1.909 1.754 -0.716", "O 0.526 2.343 -0.442", "O 2.062 1.268 -2.176", "H 0.732 -0.440 3.749", "H -1.984 1.122 0.039", "H 1.566 -1.724 -1.729", "H -0.769 -2.235 -1.438", "H 0.937 -3.572 -0.321", "H 0.692 1.893 0.424", "H -2.110 1.235 -1.512", "H -2.442 -0.629 1.440", "H -0.477 2.133 -0.655", "H 1.126 1.890 -1.149", "H 2.017 0.296 -2.168", "H 1.831 1.524 -3.084"], "intermediate 2": ["O 0.191 -1.074 3.256", "Si -0.308 -0.638 1.745", "O -1.782 0.088 1.475", "F 0.465 0.887 1.806", "O 0.550 -1.116 0.437", "Si 0.579 -2.218 -0.784", "Cl -1.509 -2.759 1.708", "O -1.916 1.796 -0.692", "O 0.540 2.304 -0.404", "O 2.052 1.246 -2.178", "H 0.746 -0.406 3.689", "H -1.987 1.161 0.063", "H 1.586 -1.712 -1.756", "H -0.729 -2.311 -1.471", "H 1.013 -3.551 -0.312", "H 0.675 1.814 0.450", "H -2.130 1.282 -1.487", "H -2.518 -0.545 1.446", "H -0.464 2.136 -0.632", "H 1.128 1.858 -1.122", "H 2.037 0.274 -2.158", "H 1.778 1.483 -3.080"], "saddle 5": ["O 1.963 0.736 -0.247", "Si 1.976 -0.846 -0.712", "O 2.120 -2.130 0.333", "F 3.642 -0.815 -0.915", "O 0.099 -0.934 -0.499", "Si -1.194 -0.930 -1.565", "Cl 1.706 -1.270 -2.793", "O -0.612 -0.901 1.813", "O -1.568 1.480 2.139", "O -0.266 2.422 -0.073", "H 1.103 1.201 -0.171", "H 1.294 -2.554 0.606", "H -1.287 -2.204 -2.309", "H -2.390 -0.774 -0.702", "H -1.105 0.216 -2.496", "H -0.786 2.494 -0.890", "H -0.231 -0.910 0.655", "H 0.147 -1.021 2.408", "H -2.531 1.509 2.027", "H -1.003 0.020 2.007", "H -1.193 1.907 1.330", "H 0.117 3.305 0.054"]}, "run_times": ["search by a learned potential (OrbMol-v2) plus a model of solvation, 3 runs (11 to 22 atoms): 97 to 1,165 s each on 16 vCPUs (AMD EPYC).", "convergence of saddles, with the descents to their ends, by B3LYP-D4 in C-PCM water, in PySCF, 5 runs (22 atoms): 340 to 555 s each on 8 vCPUs (AMD EPYC).", "relaxation of the lowest candidates by B3LYP-D4 in C-PCM water, in PySCF, 4 runs (22 atoms): 289 to 389 s each on 8 vCPUs (AMD EPYC, Intel Xeon).", "vibrations by B3LYP-D4 in C-PCM water, in PySCF, 9 runs (22 atoms): 513 to 716 s each on 16 vCPUs (AMD EPYC, Intel Xeon).", "def2-TZVPD single points in PySCF, in four functionals in SMD water, and in ωB97M-V also in C-PCM and a vacuum, 14 runs (2 to 22 atoms): 9 to 768 s each on 4 vCPUs (AMD EPYC, Intel Xeon).", "relaxation of the lowest candidates by B3LYP-D4 in C-PCM water, in PySCF, 5 runs (2 to 11 atoms): 16 to 324 s each on 4 vCPUs (AMD EPYC).", "vibrations by B3LYP-D4 in C-PCM water, in PySCF, 5 runs (2 to 11 atoms): 7 to 245 s each on 4 vCPUs (AMD EPYC).", "search by a learned potential (OrbMol-v2) plus a model of solvation, 3 runs (2 to 7 atoms): 9 to 127 s each on 4 vCPUs (AMD EPYC)."]}